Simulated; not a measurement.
{"formula": "HgZnO2", "space_group": "I-42d", "property": "electronic permittivity and Born charges", "method": {"name": "HSE06 perturbation theory, with the ions held, on the structure from r²SCAN", "program": "dft", "known_error": "In our tests of HSE06 on 19 crystals without moments, the electronic permittivity was typically 2% from the measured one, and at worst 35% too low."}, "notes": ["HSE06, or a U, can also open a gap in a crystal that is really a metal, and an insulator's response then doesn't apply to it.", "The structure's stability wasn't tested in HSE06.", "The remaining notes are on the crystal's structure and ground state.", "The ground state's two gaps alone don't show whether spin–orbit coupling has inverted the bands."], "caution": "Some of these results are doubtful; see the notes after them.", "values": {"electronic_permittivity": null, "refractive_index": null, "principal_refractive_indices": null, "birefringence": null, "reflectance_below_the_gap": null, "electronic_polarisability_Å3_per_formula_unit": null, "electronic_permittivity_tensor": null, "born_charges_e": null}, "structure": {"cell": {"a": 4.999, "c": 9.194}, "sites": [["Hg", "4a", 0, 0, 0], ["Zn", "4b", 0, 0, 0.5], ["O", "8d", 0.3032, 0.25, 0.125]], "relaxed_in": "r²SCAN", "starting_structure": "a calculated one from the Alexandria database"}, "ground_state": {"method": "r²SCAN", "program": "dft", "energy_above_hull_meV_per_atom": 97, "magnetic_order": "none"}, "notes_on_the_results": {"notes": ["The field's first k-mesh was too coarse, so HSE06's response is from a finer one.", "The numbers that follow are only as calculated, and are too unsure to count as results. The response to a field didn't converge with the k-points of our usual mesh, nor with those of a finer one. In HSE06 the least direct gap is under our limit of 0.3 eV, below which the response to a field may not be converged.", "Electronic permittivity ε∞, with the ions held: 6.73 in the plane of a and b and 7.16 along c, with a mean of 6.87. Well below the gap and above the vibrations, the mean gives a refractive index of 2.622, and the birefringence is 0.083, with the higher index for a field along c.", "Born charges in e, as means over directions: Hg +2.88, Zn +2.31, O −2.60.", "The crystal has no gap in r²SCAN, and a separate run found one of 0.28 eV in HSE06. Band gap in HSE06, with spin–orbit coupling: 0.24 eV, against 0.28 eV without it.", "Where the gap without exact exchange is narrow or closed, as it is here, HSE06's electronic permittivity can be far off.", "The remaining notes are on the crystal's structure and ground state.", "Another structure of this formula, one built by analogy with a form of HgCdO₂, in space group R-3m, lies 39 meV per atom below the crystal.", "The ground state's bands, in r²SCAN, touch or overlap only slightly, and that functional can close a real gap."]}, "run_times": {"this_property": ["HSE06 single point (8 atoms, 75 k-points): 15 s on 16 vCPUs (Intel Xeon).", "HSE06 DFPT permittivity and Born charges with their ground state (8 atoms, 75 k-points): 8.5 min on 16 vCPUs (Intel Xeon).", "HSE06 DFPT permittivity and Born charges with their ground state (8 atoms, 245 k-points): 41 min on 32 vCPUs (Intel Xeon).", "Together these used 24 vCPU-hours."]}}